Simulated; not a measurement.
{"formula": "NbPtSe4", "space_group": "Cm", "property": "electric field gradients and quadrupole couplings", "method": {"name": "r²SCAN+rVV10", "program": "dft", "known_error": "In our tests on 74 crystals, 83 quadrupole couplings of various elements lay typically 10% from the measured ones, and within 25% four times in five, though small ones can be far off."}, "notes": ["The gradients are for atoms at rest. Vzz is the tensor's principal value of largest size. A coupling is the size of eQVzz/h, for the isotope's tabulated quadrupole moment Q (Stone, IAEA, INDC(NDS)-0833, 2021). A site's number counts its element's sites in the structure's order.", "Spin–orbit coupling is left out, which can move the gradients at and beside Pt. In our tests it moved some heavy elements' by next to nothing, and Bi's in Bi₂Se₃ by over half."], "caution": "Some of these results are doubtful; see the notes after them.", "values": {"sites": {"Pt": {"Vzz_1e21_V_per_m2": null}, "Nb": {"Vzz_1e21_V_per_m2": -6.72, "asymmetry": 0.03, "Vzz_axis": "at 47° to its shortest bond (to Se)", "isotope": "93Nb", "quadrupole_coupling_size_MHz": 52.0, "highest_NQR_line_MHz": 8.66}, "Se1": {"Vzz_1e21_V_per_m2": 25.7, "asymmetry": 0.24}, "Se2": {"Vzz_1e21_V_per_m2": -27.9, "asymmetry": 0.25}, "Se3": {"Vzz_1e21_V_per_m2": -27.9, "asymmetry": 0.05}, "Se4": {"Vzz_1e21_V_per_m2": 26.3, "asymmetry": 0.17}}}, "structure": {"cell": {"a": 12.764, "b": 3.563, "c": 6.043, "beta": 102.33}, "sites": [["Pt", "2a", 0, 0, 0], ["Nb", "2a", 0.4962, 0, 0.5841], ["Se", "2a", 0.1077, 0, 0.4089], ["Se", "2a", 0.391, 0, 0.1419], ["Se", "2a", 0.6358, 0, 0.9346], ["Se", "2a", 0.8561, 0, 0.6264]], "relaxed_in": "r²SCAN+rVV10", "starting_structure": "a calculated one from the Alexandria database"}, "ground_state": {"method": "r²SCAN+rVV10", "program": "dft", "energy_above_hull_meV_per_atom": 105, "magnetic_order": "none"}, "notes_on_the_results": {"notes": ["In 10²¹ V/m², Vzz comes out as +5.41 (asymmetry 0.04) at Pt. That isn't given as a value, since it's what is left of large parts that cancel, on which our codes have disagreed.", "By Löwdin's projections, Nb's d orbitals hold 4.05 electrons, and dxy + dx²−y² − (dxz + dyz)/2 − dz² is −0.12, with z along the axis of Vzz. These counts move charge from anions to cations, so they compare only between sites with like neighbours, and to about 0.03 electron. A positive imbalance makes Vzz more positive, but uneven p orbitals, which aren't counted, often outweigh it.", "At Se1, Se2, Se3 and Se4, a coarser mesh of k-points may change the gradient by up to a quarter, or by 0.04 × 10²¹ V/m² where it is small."]}, "run_times": {"this_property": ["r²SCAN+rVV10 single point with electric field gradients, 2 runs (6 atoms): 30 s (1,440 k-points) and 62 s (3,300 k-points) on 16 vCPUs (AMD EPYC).", "r²SCAN+rVV10 single point (6 atoms, 756 k-points): 24 s on 16 vCPUs (AMD EPYC).", "Together these used 31 vCPU-minutes."]}}